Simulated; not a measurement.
{"material": "amorphous Hf₅₄Al₂₇Si₁₉ oxide", "family": "amorphous high-κ oxides", "design": {"base": "Hf", "second": "Al", "second_percent": 27, "third": "Si", "third_percent": 19, "fourth": null, "fourth_percent": 0, "nitrogen": 0}, "nominal_atomic_percent": {"Al": 9.42, "Hf": 18.85, "O": 65.1, "Si": 6.63}, "method": "One cell of this glass, which learned potentials quenched from the melt and DFT then relaxed. One cell's values scatter about the glass's. Springs kept the hot anions from pairing. So fast a quench leaves more disorder than a real glass has, and the composition may really crystallise or unmix. VASP then calculated the cells in r²SCAN+rVV10 at one k-point, without spin. A cell counts as relaxed if no force is over 0.15 eV/Å. A learned potential proposes how the ions follow a strain or a field, and directions in which it slides are pinned. That can leave one cell's modulus a fifth too high. The moduli are Voigt's averages, an upper bound. Neighbours are counted within 1.32 times the cation's usual distance to its three nearest anions, and their means are over the cations. The mean bond length averages each kind of bond's median. The formation energy is from the elements' crystals and molecules, whose runs had their own cutoff and k-meshes, with no correction. The electrons' responses are plain r²SCAN's. The spectrum is of independent electrons on a finer mesh, with the empty bands raised by HSE06's shift. Tauc's line is fitted where α is 30,000 to 200,000 per cm, and no gap is given where it ends well below the cells' lowest transitions. The index is at 633 nm, from ε∞ in a finite field, with that spectrum's dispersion.", "check_against_measurements": {"summary": "Against measurements on dense films and bulk glasses of oxides and oxynitrides, this method's mean error, and its root-mean-square error in a change, were: density 1% low and 5% (45 cases); Young's modulus 18% low and 21% (29 cases); index 1% high and 3% (34 cases); dielectric constant κ 3% low and 37% (76 cases); Tauc gap 13% low and 23% (31 cases, and 1 with no value). Over amorphous materials of all sorts, they were 1% high and 2% for 50 bond lengths, and 1% high and 13% for 53 coordination numbers. No formation energy or thermal conductivity was compared.", "properties": {"density": {"bar": "met", "least_change_taken_as_resolved": "12%"}, "Young's modulus": {"bar": "missed, with an error in a change of 21% (23% among films), against a bar of 11% and 64% for predicting no change", "least_change_taken_as_resolved": "26%"}, "refractive index": {"bar": "missed, with an error in a change of 4.1% among films, against a bar of 3.5% and 19% for predicting no change", "least_change_taken_as_resolved": "7%"}, "dielectric constant κ": {"bar": "missed, with an error in a change of 37% (45% among films), against a bar of 15% and 90% for predicting no change", "least_change_taken_as_resolved": "57%"}, "Tauc gap": {"bar": "missed, with an error in a change of 23%, against a bar of 9% and 39% for predicting no change", "least_change_taken_as_resolved": "26%"}, "mean bond length": {"bar": "missed, with an error in a change of 2.7% among films, against a bar of 2% and 22% for predicting no change", "least_change_taken_as_resolved": "4%"}, "mean coordination number": {"bar": "missed, with an error in a change of 13% (15% among films), against a bar of 10% and 69% for predicting no change", "least_change_taken_as_resolved": "17%"}}}, "atoms_in_the_cell": {"Al": 8, "Hf": 19, "O": 64, "Si": 7}, "density_g_per_cm3": 6.845, "youngs_modulus_gpa": 135.102, "mean_coordination": 5.471, "mean_bond_length_angstrom": 1.966, "formation_energy_ev_per_atom": -3.459, "static_dielectric_constant": 12.955, "refractive_index": 1.898, "tauc_gap_ev": 6.083, "bulk_modulus_gpa": 107.062, "shear_modulus_gpa": 52.378, "electronic_dielectric_constant": 3.521, "hse06_gap_between_levels_at_gamma_ev": 5.958, "failures": [], "structure_from_the_learned_potential": {"cubic_cell_side_angstrom": 10.564, "positions_angstrom": {"Al": [[1.495, 9.433, 5.488], [5.262, 3.71, 7.139], [5.131, 0.954, 8.986], [5.415, 6.913, 5.905], [4.236, 9.621, 4.8], [5.349, 6.51, 2.822], [3.9, 9.306, 7.375], [2.74, 7.648, 2.748]], "Hf": [[10.257, 1.718, 0.39], [6.98, 4.814, 4.786], [2.098, 10.036, 10.056], [9.806, 0.839, 5.662], [2.054, 2.618, 8.68], [7.589, 5.796, 7.874], [2.172, 0.373, 2.836], [4.29, 4.875, 9.741], [9.489, 9.867, 2.612], [10.526, 5.098, 9.079], [7.13, 9.455, 6.855], [8.762, 6.835, 1.677], [7.784, 10.218, 10.413], [9.585, 3.627, 3.428], [10.101, 8.607, 7.756], [5.161, 9.867, 1.551], [6.637, 0.912, 3.844], [8.011, 2.469, 7.961], [9.949, 6.813, 4.993]], "O": [[10.289, 6.333, 0.432], [0.579, 10.366, 1.511], [9.611, 3.185, 1.577], [0.422, 10.255, 6.816], [3.649, 3.764, 8.124], [9.504, 7.9, 3.288], [8.656, 1.385, 9.531], [5.986, 10.045, 5.24], [8.281, 5.973, 5.848], [9.619, 6.661, 8.042], [6.092, 2.111, 2.366], [5.928, 0.576, 10.52], [1.563, 1.981, 1.562], [3.379, 1.102, 9.142], [8.85, 8.655, 6.07], [8.768, 0.666, 1.292], [4.741, 6.685, 10.389], [7.997, 0.807, 6.667], [7.836, 3.021, 4.169], [4.576, 2.609, 5.794], [5.403, 10.099, 7.915], [6.205, 8.77, 0.065], [8.662, 4.277, 8.772], [8.766, 5.487, 3.287], [8.775, 8.709, 0.989], [0.421, 3.293, 9.806], [6.912, 10.029, 2.499], [1.77, 6.098, 9.61], [3.784, 3.25, 2.315], [9.853, 2.543, 6.926], [3.022, 8.923, 8.777], [0.899, 4.404, 7.493], [6.706, 6.719, 1.599], [6.183, 6.857, 4.321], [2.612, 9.03, 3.902], [5.783, 5.016, 8.434], [6.512, 7.506, 7.175], [10.542, 4.763, 5.143], [1.884, 2.501, 6.491], [0.109, 2.446, 4.703], [0.57, 8.535, 9.664], [3.038, 10.215, 6.089], [5.47, 3.952, 0.459], [1.928, 7.835, 1.191], [8.372, 9.388, 8.605], [5.845, 4.692, 2.975], [0.911, 0.907, 9.418], [2.765, 3.673, 10.545], [1.341, 6.594, 3.778], [7.134, 3.849, 6.641], [0.507, 10.307, 4.179], [8.615, 0.451, 4.065], [2.602, 1.729, 4.147], [4.523, 8.093, 2.341], [1.502, 4.4, 2.428], [5.239, 5.18, 5.925], [2.652, 4.273, 4.848], [4.49, 0.129, 3.365], [3.23, 10.378, 1.123], [0.756, 7.877, 6.079], [7.518, 6.616, 9.808], [3.556, 6.02, 3.019], [4.224, 8.152, 5.991], [5.979, 2.284, 8.239]], "Si": [[0.438, 3.491, 6.152], [5.367, 3.472, 1.989], [2.24, 5.246, 3.64], [6.25, 7.162, 0.052], [3.061, 2.728, 5.301], [1.082, 7.219, 10.545], [2.394, 3.349, 1.522]]}}, "structure_relaxed_by_dft": {"cubic_cell_side_angstrom": 10.541, "positions_angstrom": {"Al": [[1.501, 9.415, 5.485], [5.249, 3.702, 7.137], [5.117, 0.956, 8.97], [5.393, 6.9, 5.89], [4.232, 9.614, 4.791], [5.335, 6.492, 2.81], [3.892, 9.293, 7.369], [2.741, 7.635, 2.759]], "Hf": [[10.218, 1.719, 0.389], [6.952, 4.801, 4.768], [2.095, 10.016, 10.044], [9.798, 0.844, 5.647], [2.026, 2.596, 8.652], [7.556, 5.777, 7.848], [2.172, 0.366, 2.825], [4.209, 4.891, 9.702], [9.468, 9.837, 2.604], [10.494, 5.086, 9.052], [7.127, 9.429, 6.836], [8.743, 6.81, 1.657], [7.769, 10.193, 10.398], [9.561, 3.634, 3.41], [10.094, 8.589, 7.754], [5.162, 9.864, 1.555], [6.643, 0.935, 3.847], [7.997, 2.464, 7.942], [9.901, 6.829, 4.996]], "O": [[10.291, 6.31, 0.415], [0.588, 10.311, 1.493], [9.572, 3.208, 1.552], [0.426, 10.234, 6.815], [3.633, 3.73, 8.096], [9.473, 7.878, 3.27], [8.634, 1.372, 9.506], [5.985, 10.033, 5.226], [8.245, 5.958, 5.838], [9.604, 6.642, 7.998], [6.069, 2.093, 2.34], [5.918, 0.579, 10.498], [1.53, 1.971, 1.571], [3.364, 1.079, 9.118], [8.84, 8.62, 6.038], [8.749, 0.672, 1.302], [4.723, 6.676, 10.378], [7.99, 0.805, 6.652], [7.815, 2.999, 4.162], [4.585, 2.604, 5.769], [5.404, 10.075, 7.906], [6.2, 8.752, 0.077], [8.643, 4.269, 8.753], [8.728, 5.479, 3.284], [8.766, 8.683, 0.972], [0.406, 3.283, 9.773], [6.918, 10.009, 2.499], [1.831, 6.049, 9.603], [3.763, 3.236, 2.311], [9.837, 2.546, 6.905], [3.016, 8.888, 8.767], [0.922, 4.387, 7.48], [6.696, 6.706, 1.603], [6.168, 6.834, 4.312], [2.612, 9.014, 3.908], [5.746, 5.017, 8.423], [6.492, 7.49, 7.161], [10.504, 4.772, 5.141], [1.88, 2.472, 6.471], [0.118, 2.454, 4.675], [0.587, 8.486, 9.627], [3.038, 10.211, 6.084], [5.421, 3.969, 0.44], [1.944, 7.825, 1.19], [8.361, 9.366, 8.581], [5.826, 4.674, 2.96], [0.89, 0.897, 9.402], [2.74, 3.637, 10.519], [1.338, 6.6, 3.777], [7.115, 3.84, 6.628], [0.508, 10.283, 4.177], [8.613, 0.461, 4.055], [2.598, 1.727, 4.13], [4.518, 8.081, 2.353], [1.479, 4.393, 2.433], [5.221, 5.171, 5.919], [2.628, 4.266, 4.857], [4.476, 0.142, 3.361], [3.237, 10.372, 1.118], [0.766, 7.861, 6.077], [7.517, 6.598, 9.792], [3.548, 5.999, 3.015], [4.216, 8.147, 5.979], [5.968, 2.281, 8.224]], "Si": [[0.449, 3.496, 6.124], [5.346, 3.461, 1.961], [2.224, 5.241, 3.645], [6.238, 7.141, 0.053], [3.062, 2.716, 5.287], [1.12, 7.183, 10.519], [2.37, 3.335, 1.523]]}}, "run_times": ["melt and quench on the learned potential PET-MAD-S 1.6 (with VASP's single points, to correct its pressure), 6 runs (98 to 103 atoms): 4,971 to 8,183 s each on 4 vCPUs (AMD EPYC, Intel Xeon).", "r²SCAN+rVV10 relaxation in VASP, 6 runs (98 to 103 atoms): 205 to 461 s each on 16 vCPUs (AMD EPYC, Intel Xeon).", "r²SCAN response to a field in VASP, 4 runs (98 to 103 atoms): 677 to 2,531 s each on 16 vCPUs (AMD EPYC, Intel Xeon).", "r²SCAN+rVV10 force constants in VASP, 4 runs (98 to 103 atoms): 644 to 779 s each on 16 vCPUs (AMD EPYC).", "r²SCAN+rVV10 elastic constants in VASP, 6 runs (98 to 103 atoms): 843 to 1,325 s each on 16 vCPUs (AMD EPYC, Intel Xeon).", "HSE06 levels in VASP, 4 runs (98 to 103 atoms): 119 to 224 s each on 16 vCPUs (AMD EPYC, Intel Xeon).", "r²SCAN optical spectrum in VASP, 4 runs (98 to 103 atoms): 490 to 801 s each on 16 vCPUs (AMD EPYC, Intel Xeon).", "r²SCAN response to a field in VASP (again, by damped steps, as the Born charges had missed their sum rule) (100 atoms): 1,581 s on 16 vCPUs (Intel Xeon)."]}